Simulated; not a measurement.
{"formula": "Ca2NiRhSi2", "space_group": "P-4m2", "property": "relaxed structure and formation energy", "method": {"name": "r²SCAN", "program": "dft", "known_error": "On magnetic metals in our tests, it missed measured formation enthalpies by 0.08 eV per atom and volumes by 2% on average. Its competing phases and elements may have used any of our builds. Put on one zero, their energies agreed within 0.13 meV per atom in nine of ten, but about one magnetic run in fifty ended in another state."}, "notes": ["The hull is built from a list of measured and predicted phases of these elements, in the same method. Most of those were relaxed by a learned potential and then loosely by DFT, which in a few left the potential's cell as it was.", "In our tests the cohesive energies of 22 transition metals missed by 0.4 eV per atom on average, and a compound carries its elements' errors in proportion.", "The states at the Fermi level are averaged over about 0.1 eV.", "The formation energy is relative to fcc Ca, ferromagnetic fcc Ni, fcc Rh and diamond Si.", "Our list of phases has no other structure of this formula, so none was compared."], "caution": "Some of these results are doubtful; see the notes after them.", "structure": {"cell": {"a": 4.08, "c": 6.843}, "sites": [["Ca", "2g", 0, 0.5, 0.3287], ["Ni", "1a", 0, 0, 0], ["Rh", "1b", 0.5, 0.5, 0], ["Si", "2g", 0, 0.5, 0.8186]], "relaxed_in": "r²SCAN", "before_relaxation": {"source": "a calculated one from the Open Quantum Materials Database", "space_group": "P-4m2", "cell": {"a": 4.138, "c": 6.8}, "sites": [["Ca", "2g", 0, 0.5, 0.3296], ["Ni", "1a", 0, 0, 0], ["Rh", "1b", 0.5, 0.5, 0], ["Si", "2g", 0, 0.5, 0.8186]]}}, "values": {"formation_energy_eV_per_atom": -0.699, "energy_above_hull_meV_per_atom": 55, "cohesive_energy_eV_per_atom": 4.63, "band_gap_eV": 0.0, "states_at_fermi_level_per_eV_per_atom": 0.59, "unenhanced_sommerfeld_coefficient_mJ_per_K2_per_mol_of_atoms": 1.4, "density_g_per_cm3": 4.34, "volume_Å3_per_atom": 18.99, "magnetic_order": "ferromagnetic", "kind_of_order_is_decided_in_this_method": false, "net_moment_μB_per_formula_unit": 0.74, "dimensions_of_bonding": 3, "is_polar": false, "nearest_neighbours_Å": {"Ni–Si": 2.39, "Rh–Si": 2.39, "Ca–Ni": 3.04}, "neighbours": {"Ca": "2 Ni at 3.04 Å, 2 Rh at 3.04 Å, 6 Si (4 at 3.06, 1 at 3.35 and 1 at 3.49 Å) and 4 Ca at 3.72 Å", "Ni": "4 Si at 2.39 Å, 4 Rh at 2.89 Å and 4 Ca at 3.04 Å", "Rh": "4 Si at 2.39 Å, 4 Ni at 2.89 Å and 4 Ca at 3.04 Å", "Si": "2 Ni at 2.39 Å, 2 Rh at 2.39 Å and 5 Ca (4 at 3.06 and 1 at 3.35 Å) [1 more Ca at 3.49 Å]"}, "shortest_distances_of_other_pairs_Å": {"Si–Si": 3.81}, "lowest_mixture_of_other_formulas": [{"formula": "CaRh2Si2", "space_group": "I4/mmm", "share_of_atoms": 0.417, "formation_energy_eV_per_atom": -1.046, "structure_is_from": "the Materials Project"}, {"formula": "CaNi2Si", "space_group": "P6_3/mmc", "share_of_atoms": 0.333, "formation_energy_eV_per_atom": -0.546, "structure_is_from": "the Materials Project"}, {"formula": "Ca2Si", "space_group": "Pnma", "share_of_atoms": 0.25, "formation_energy_eV_per_atom": -0.544, "structure_is_from": "the Materials Project"}], "energy_above_that_mixture_meV_per_atom": 55}, "notes_on_the_results": {"notes": ["DFT reaches this structure both by itself and after a learned potential has taken the relaxation's first steps. No distortion of lower symmetry was looked for, except any that an order of spins or orbitals brings, so the crystal may be unstable against one.", "The magnetic order is undecided, since the lowest states are too close to rank with confidence. DFT often gives a metal weak moments that the real one lacks, so this one's may not be real."]}, "run_times": {"relaxation_and_ground_state": ["The learned potential PET-OMat, first guess at the structure, which DFT may not use (6 atoms): 8 s on 4 vCPUs (AMD EPYC).", "r²SCAN single point, 12 runs: from 6 s (6 atoms, 294 k-points, light settings) to 36 s (12 atoms, 147 k-points, spin-polarised, light settings) on 4 vCPUs (AMD EPYC), summing to 3.8 min.", "r²SCAN single point, 5 runs (spin-polarised): from 12 s to 17 s (both of those: 24 atoms, 72 k-points, light settings) on 16 vCPUs (AMD EPYC), summing to 70 s.", "r²SCAN relaxation, 2 runs (6 atoms, spin-polarised): 13 s (720 k-points, 4 steps) and 20 s (384 k-points, 8 steps) on 16 vCPUs.", "r²SCAN relaxation, 2 runs (6 atoms, 128 k-points, spin-polarised, 5 steps): 22 to 23 s each on 4 vCPUs (AMD EPYC).", "r²SCAN single point with band energies (6 atoms, 784 k-points, bands at 193 k-points, spin-polarised): 18 s on 16 vCPUs (AMD EPYC).", "Together these used 51 vCPU-minutes."]}}